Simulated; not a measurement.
{"formula": "C9H12Br2CuN4O3", "space_group": "P-1", "property": "orbital make-up of the electronic states", "method": {"name": "r²SCAN+rVV10, with Löwdin's projections of the states", "program": "our DFT code", "known_error": "In our tests on 61 crystals, our DFT code and VASP agreed within 0.05 eV on a centre and 1 point on a share nine times in ten, but another choice of orbitals often changes a share by 10 to 60% of itself, and typically moves a centre by 0.1 eV, or by 0.3 for an early metal's d and 0.7 for a metal's p."}, "notes": ["Our DFT code projects the states on free atoms' orbitals, made orthogonal by Löwdin's method, and our own script averages over energy, so counts and shares are approximate.", "A shell's centre is the mean energy of the middle 80% of its filled states, over all its element's atoms, and its marks are the means around their 10% and 90% points. Its count includes its share of the bonds, so a formally empty shell has one too.", "Energies are from the valence-band top, and states are counted down to −12 eV. A shell may have gaps between its marks, so its centre is a mean and needn't be a level. Weight in a distant band can pull a mark far out, and the centre too.", "The shares of the highest filled and the lowest empty state are means over any states that are degenerate with them. Those within 0.3 eV can differ, since a flatter band nearby can outweigh that state.", "The rest of the states lies in shells that aren't named, such as most elements' outer s, or in no orbital, as between the atoms. Most metals' empty p shells aren't projected on, so their neighbours' counts and shares take in part of that weight.", "These states are calculated without spin–orbit coupling, which would split Br 4p.", "The remaining notes are on the crystal's structure and ground state.", "r²SCAN binds monovalent Cu in oxides too weakly against divalent Cu and the metal, by about 0.1 eV for each Cu atom in our test against measurement. So it makes Cu₂O unstable against CuO and Cu, though the real one is stable. r²SCAN binds monovalent Cu in halides too weakly against divalent Cu and the metal, by 0.3 to 0.5 eV for each Cu atom in our tests against measurement. So it makes the real CuCl, CuBr and CuI unstable, and halides with less Cu too stable.", "Without a U, the gap in r²SCAN+rVV10 of a compound with moments on an open d shell can be several times too narrow.", "r²SCAN+rVV10 can choose the wrong magnetic order, or give one to a crystal that really has none."], "caution": "Some of these results are doubtful; see the notes after them.", "values": {"filled_shells": {"Cu 3d": {"electrons_per_atom": 9.3, "centre_eV": -2.53, "lower_mark_eV": -4.5, "upper_mark_eV": -0.8}, "C 2p": {"electrons_per_atom": 2.5, "centre_eV": -5.81, "lower_mark_eV": -9.6, "upper_mark_eV": -1.9}, "O 2p": {"electrons_per_atom": 4.7, "centre_eV": -4.49, "lower_mark_eV": -8.3, "upper_mark_eV": -1.4}, "N 2p": {"electrons_per_atom": 3.5, "centre_eV": -6.57, "lower_mark_eV": -11.0, "upper_mark_eV": -1.6}, "H 1s": {"electrons_per_atom": 0.6, "centre_eV": -6.5, "lower_mark_eV": -10.5, "upper_mark_eV": -3.3}, "Br 4p": {"electrons_per_atom": 5.6, "centre_eV": -1.31, "lower_mark_eV": -2.8, "upper_mark_eV": -0.5}}, "shares_within_0.3_eV_of_the_valence_band_top_percent": {"Br 4p": 32, "C 2p": 25, "O 2p": 16, "Cu 3d": 15, "N 2p": 9, "H 1s": 1, "the rest": 2}, "shares_within_0.3_eV_of_the_conduction_band_bottom_percent": {"Cu 3d": 58, "O 2p": 16, "Br 4p": 10, "N 2p": 6, "C 2p": 2, "H 1s": 1, "the rest": 6}, "shares_of_the_highest_filled_state_percent": {"Br 4p": 34, "C 2p": 22, "Cu 3d": 19, "O 2p": 13, "N 2p": 9, "H 1s": 1, "the rest": 2}, "shares_of_the_lowest_empty_state_percent": {"Cu 3d": 58, "O 2p": 16, "Br 4p": 9, "N 2p": 6, "C 2p": 3, "H 1s": 2, "the rest": 7}}, "structure": {"cell": {"a": 7.5, "b": 8.684, "c": 10.546, "alpha": 95.03, "beta": 97.17, "gamma": 108.29}, "sites": [["Cu", "2i", 0.228, 0.2323, 0.1845], ["C", "2i", 0.0219, 0.9603, 0.3028], ["C", "2i", 0.0284, 0.8578, 0.4007], ["C", "2i", 0.0957, 0.3409, 0.9705], ["C", "2i", 0.1559, 0.0705, 0.7791], ["C", "2i", 0.1746, 0.9786, 0.8841], ["C", "2i", 0.2089, 0.875, 0.4845], ["C", "2i", 0.3012, 0.2888, 0.6602], ["C", "2i", 0.3174, 0.1989, 0.7593], ["C", "2i", 0.4932, 0.754, 0.1552], ["O", "2i", 0.1811, 0.0707, 0.2969], ["O", "2i", 0.252, 0.3676, 0.043], ["O", "2i", 0.3774, 0.8499, 0.1921], ["N", "2i", 0.0344, 0.86, 0.9088], ["N", "2i", 0.0622, 0.7796, 0.0097], ["N", "2i", 0.0784, 0.426, 0.874], ["N", "2i", 0.1312, 0.2573, 0.5853], ["H", "2i", 0.0457, 0.5899, 0.1853], ["H", "2i", 0.1273, 0.3277, 0.5108], ["H", "2i", 0.1906, 0.816, 0.0739], ["H", "2i", 0.1855, 0.8003, 0.5624], ["H", "2i", 0.1959, 0.5147, 0.8579], ["H", "2i", 0.284, 1.0033, 0.5227], ["H", "2i", 0.3019, 0.8357, 0.4264], ["H", "2i", 0.3118, 0.011, 0.9461], ["H", "2i", 0.4189, 0.3869, 0.6381], ["H", "2i", 0.4125, 0.6283, 0.1638], ["H", "2i", 0.4502, 0.9669, 0.209], ["H", "2i", 0.4903, 0.2408, 0.946], ["Br", "2i", 0.1924, 0.4668, 0.3485], ["Br", "2i", 0.4366, 0.7465, 0.789]], "relaxed_in": "r²SCAN+rVV10", "starting_structure": "a measured one from the Crystallography Open Database"}, "ground_state": {"method": "r²SCAN+rVV10", "program": "our DFT code", "energy_above_hull_meV_per_atom": 213, "magnetic_order": "antiferromagnetic", "kind_of_order_is_decided_in_this_method": false}, "notes_on_the_results": {"notes": ["What a shell has below the lowest energy that is counted, as in the 2s bands of N, O and F, is left out, so its count can be short. That limit may run through a band here, so the marks and centres of N 2p and H 1s may depend on it.", "The remaining notes are on the crystal's structure and ground state.", "The magnetic order is undecided, since the lowest states are too close to rank with confidence."]}, "run_times": {"this_property": ["Our DFT code, r²SCAN+rVV10 single point with density of states (62 atoms, 36 k-points, 336-point k-mesh for the density of states, spin-polarised): 17 min on 16 vCPUs (Intel Xeon)."]}}